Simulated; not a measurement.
{"formula": "Sr3Ga2HfO8", "space_group": "P-3m1", "property": "elastic stiffness", "method": {"name": "r²SCAN, from the stresses under small strains with the atoms relaxed, at 0 K", "program": "dft", "known_error": "In our tests of r²SCAN on semiconductors and insulators without moments, the bulk modulus was typically 6% from the measured one (167 crystals), and the shear modulus 4%, mostly too high (57)."}, "notes": ["The values leave out spin–orbit coupling.", "The remaining notes are on the crystal's structure and ground state.", "The gap in r²SCAN is typically 20 to 30% too narrow, by our tests."], "caution": "Some of these results are doubtful; see the notes after them.", "values": {"bulk_modulus_GPa": null, "shear_modulus_GPa": null, "young_modulus_GPa": null, "poisson_ratio": null, "elastically_stable": null, "elastic_constants_GPa": null, "density_g_per_cm3": 5.87}, "structure": {"cell": {"a": 5.688, "c": 7.153}, "sites": [["Sr", "1a", 0, 0, 0], ["Sr", "2d", "1/3", "2/3", 0.3548], ["Ga", "2d", "1/3", "2/3", 0.7958], ["Hf", "1b", 0, 0, 0.5], ["O", "2d", "1/3", "2/3", 0.0409], ["O", "6i", 0.1667, 0.8333, 0.6732]], "relaxed_in": "r²SCAN", "starting_structure": "a calculated one from the Alexandria database"}, "ground_state": {"method": "r²SCAN", "program": "dft", "energy_above_hull_meV_per_atom": 79, "magnetic_order": "none"}, "notes_on_the_results": {"notes": ["A strain of about 1% moves atoms by up to 0.31 Å, too far for the stresses to be taken as linear in it, so there are no reliable elastic constants. The crystal is very soft along that motion, or unstable. Atoms of the site O2, counting that element's sites in the structure's order, move furthest, one of them roughly along [011], under the strain ε₃ = +1%, ε₄ = +0.8%, ε₅ = −1.3% (x along a and y in the plane of a and b).", "A linear fit to the stresses all the same gives, in GPa, C₁₁ = 125, C₁₂ = 128, C₁₃ = 57.9, C₃₃ = 218, C₄₄ = 33.5, C₁₄ = 25.4 (atoms relaxed under strains of about 1%, x along a and y in the plane of a and b). By those the crystal would be mechanically unstable, but such a fit can't show that it is. These numbers may be far off, and don't count as results."]}, "run_times": {"this_property": ["r²SCAN relaxation in a fixed cell for the elastic constants, 4 runs (14 atoms, 100 k-points): from 13 s (7 steps) to 21 s (8 steps) on 16 vCPUs (AMD EPYC), summing to 70 s."]}}